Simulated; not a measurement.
{"what": "Modifying a surface, as before an etch: added HCl, on hydroxylated MgO(111), with 13.1 bridging OH per nm²", "coverage": "8 HCl molecules in the cell, which is 8.7 per nm², or 2/3 for each (1×1) cell of the unreconstructed face", "series": "The coverage changes, through 1, 2, 4, 6 and 8 in the cell.", "method": "Plane-wave PAW DFT in our DFT code, with a smooth cutoff centred on 570 eV, a Γ-centred 2×2 mesh, a dipole correction, and Gaussian smearing of 0.02 eV, extrapolated to zero. Slabs and gases were relaxed in r²SCAN+rVV10. RPBE, rev-vdW-DF2 and HSE06 are single points on the r²SCAN+rVV10 structures and lattice, and of those only rev-vdW-DF2 has dispersion. The cell keeps the untreated lattice, so a modified layer can be strained. Energies have no zero-point, thermal or spin–orbit terms, and none is a barrier. Each slab's energy had a search for lower electronic states, spin-polarised ones included (a lighter one in HSE06). Each gas is the lowest of a few shapes, in each functional's own lowest spin, which needn't be the measured ground state.", "starting_surface": "Mg₃₆H₂₄O₄₈, over 91.5 Å². The slab was cut from the bulk crystal, with 3 layers of Mg, of which the lowest is held. Both its outer planes are of OH.", "search": "Basin hopping with short anneals, on the learned potentials PET-MAD-XS and PET-MAD-S (1.6), which have no spin, tried 16,928 structures, with the added atoms on the surface, in its bonds and beneath it. From the lowest, 400 more were tried on another learned potential. The lowest structures at a lower coverage (repeated at other sites) and with other added elements were also tried here, first on a learned potential. The surface's own atoms could move, but none was added or lost. A structure didn't count if a molecule had come off (but for a hydride that hydrogen bonds hold), if two like added atoms had bonded, if one lay among the held atoms, or if it stood over 6 Å above the starting top. DFT calculated 20 of them and relaxed 15, with PET-MAD-S choosing the optimiser's steps. The lowest in this cell needn't be the real surface's form, nor one that it can reach.", "known_errors": "This surface's values haven't been checked against measurements. On elemental metals, r²SCAN+rVV10 overbound 14 measured adatoms by a mean 12% of their bonds (0.41 eV), and RPBE erred by 5%. Against nine measured enthalpies of reactions among main-group gases, the bare electronic energies were off by a mean 2% (0.16 eV) in r²SCAN+rVV10, 8% in RPBE, 5% in rev-vdW-DF2 and 2% in HSE06. Against four of tungsten's fluorides, which also lack spin–orbit coupling, r²SCAN+rVV10 overbound by a mean 7% (0.9 eV). Removal energies haven't been checked against measurements, and aren't etch rates. They can jump by several eV between coverages, with how well the hole heals. Of about 1,600 whose remaining atoms another calculation also reached, a fifth were over 10% lower with the rest in its lowest known form. RPBE's removal energies can be far below the others'. In one test each on Si, TiN and HfO₂, relaxing the slabs in RPBE at its own volume raised them by 1, 5 and 19% (up to 0.65 eV), which closed under a fifth of that difference. A second search, twice as hard and from another seed, ended over 0.05 eV a cell above or below the first in 3 of 78 plain overlayers, and in 33 of 76 rebuilt layers. Those 33 differed by a median 3% of the mean reaction energy (0.04 eV), and four by over 10%. On the same structures and one k-point, VASP differed from our DFT code by a mean 0.7% in both 173 reaction energies (0.01 eV) and 100 removal energies (0.03 eV). Lower structures can still have been missed. A rebuilt layer's shift of levels depends on the structure that its search ended in, which all the methods share. In 76 such layers a second search moved it by a mean 22% (0.24 eV) in r²SCAN+rVV10, and by up to 2 eV, with a change of sign. It moved 78 plain overlayers' shifts by a mean 4%, and seven of those by 0.05 to 0.5 eV.", "lowest_structure_in_r²SCAN+rVV10": "Back bonds broken in the cell: 15 (9 of them to the starting surface's bridging OH, NHₓ or F). Added atoms that lie beneath a neighbour, other than H on N, O or a halogen: 1. Atoms other than H, N, O, S and halogens that lie over 1.2 Å from the starting places that they best match: 2 Mg (up to 5.1 Å; 2 lifted by over 1.5 Å, and at most 4.1). Still whole: 0 of the 8 HCl. New bonds among the surface's own atoms: 1 Mg–O. New bonds to the starting surface's terminal groups aren't counted, though those can take part. Formed, and still on the surface: 4 H₂O (4 bonded to an atom of the surface) and 1 H₃O⁺.", "reaction_energies_eV (negative is downhill)": [{"reaction": "HCl(g) → HCl(surface, split or whole)", "mean_from_the_starting_surface": {"r²SCAN+rVV10": -0.82, "RPBE": -0.38, "rev-vdW-DF2": -0.75, "HSE06": -0.6}, "methods_on_its_sign": "they agree", "mean_from_6_to_8_in_the_cell": {"r²SCAN+rVV10": -0.68, "RPBE": -0.11, "rev-vdW-DF2": -0.6, "HSE06": -0.41}}], "taking_off_an_atom": {"about": "The energy to take one atom of the surface into the gas, alone or with ligands from within 5 Å. PET-MAD-S ranked up to 12 unlike atoms that have enough within that reach, mostly with only their own and the nearest others, and DFT relaxed what the easiest of those left behind. That had no further search, so each value is an upper bound on its reaction's energy in this cell. A lone atom was taken from a modified site. Bonds and moves are net changes, since a like atom can drop into the hole. Only these products were tried.", "from_this_surface": [{"leaves_as": "MgCl₂(g)", "its_unpaired_electrons_in_r²SCAN+rVV10": 0, "energy_eV": {"r²SCAN+rVV10": 2.71, "RPBE": 1.2, "rev-vdW-DF2": 2.43, "HSE06": 1.93}, "methods_on_the_sign": "they agree", "bonds_cut": {"Mg–Cl": 1, "Mg–O": 1}, "its_ligands": "It had 2 of its 2 ligands already.", "atoms_tried": 2, "largest_move_of_the_rest_Å": 1.45}, {"leaves_as": "H₂O(g)", "its_unpaired_electrons_in_r²SCAN+rVV10": 0, "energy_eV": {"r²SCAN+rVV10": 1.1, "RPBE": 0.48, "rev-vdW-DF2": 0.97, "HSE06": 0.82}, "methods_on_the_sign": "they agree", "bonds_cut": {"Mg–O": 1}, "its_ligands": "It had 2 of its 2 ligands already.", "atoms_tried": 7, "largest_move_of_the_rest_Å": 0.55}]}, "the_modified_layer": {"about": "All in r²SCAN+rVV10, as means over each group. For the surface's own atoms, two numbers are the values before and after the modification. Bonds are judged by distance. A back bond joins two of the starting surface's atoms, other than H and terminal groups, and counts as broken once it's 25% longer or another atom has gone into it. ICOHP (more negative for a stronger covalent bond, and not a bond energy) and the bond order ICOBI come from our DFT code's own, still provisional projection, and compare only between bonds of the same elements. Bader's charges are left out where their basins are in doubt. Löwdin's depend on the projection, and show only trends. An H on an anion can lie near enough to Mg to count as bonded to it, here and in the removals, which is only a contact.", "added_atoms": [{"atoms": "4 Cl, bonded to 1 Mg", "height_over_those_Å": 0.28, "Bader_charge_e": -0.8, "Löwdin_charge_e": -0.62, "Cl–Mg": {"length_Å": 2.349, "range_Å": [2.29, 2.4], "ICOHP_eV": -1.59, "ICOBI": 0.22}}, {"atoms": "2 Cl, bonded to 2 Mg", "height_over_those_Å": 1.33, "Bader_charge_e": -0.83, "Löwdin_charge_e": -0.63, "Cl–Mg": {"length_Å": 2.444, "range_Å": [2.37, 2.51], "ICOHP_eV": -1.3, "ICOBI": 0.16}}, {"atoms": "1 Cl, held by hydrogen bonds alone", "Bader_charge_e": -0.71, "Löwdin_charge_e": -0.5}, {"atoms": "1 Cl, bonded to 3 Mg, with at least one of those over 0.6 Å above it", "height_over_those_Å": 0.33, "Bader_charge_e": -0.84, "Löwdin_charge_e": -0.59, "Cl–Mg": {"length_Å": 2.504, "ICOHP_eV": -1.03, "ICOBI": 0.11}}, {"atoms": "8 H, bonded to 1 O", "height_over_those_Å": 0.14, "Bader_charge_e": 0.62, "Löwdin_charge_e": 0.38, "H–O": {"length_Å": 0.987, "range_Å": [0.96, 1.02], "ICOHP_eV": -8.95, "ICOBI": 0.72}}], "lowest_and_highest_added_atom_over_the_starting_top_Å": [-2.74, 2.72], "mean_distance_to_the_nearest_like_added_atom_Å": {"H": 2.41, "Cl": 3.53}, "the_surface's_atoms": [{"atoms": "4 Mg, bonded to 1 Cl of the added atoms", "rise_Å": -0.01, "Bader_charge_e": [1.75, 1.75], "change_of_Löwdin_charge_e": -0.01, "back_bonds_an_atom": {"before": 6.0, "kept": 5.0, "broken": 1.0}, "kept_back_bonds": {"to": "O", "length_Å": [2.067, 2.068], "ICOHP_eV": [-1.42, -1.39], "ICOBI": [0.136, 0.14]}}, {"atoms": "1 lifted Mg, bonded to 3 Cl of the added atoms", "rise_Å": 3.38, "Bader_charge_e": [1.75, 1.73], "change_of_Löwdin_charge_e": -0.03, "back_bonds_an_atom": {"before": 6.0, "kept": 1.0, "broken": 5.0}, "kept_back_bonds": {"to": "O", "length_Å": [2.015, 2.037], "ICOHP_eV": [-1.52, -1.29], "ICOBI": [0.138, 0.153]}}, {"atoms": "1 lifted Mg, bonded to 4 Cl of the added atoms", "rise_Å": 4.14, "Bader_charge_e": [1.75, 1.74], "change_of_Löwdin_charge_e": -0.02, "back_bonds_an_atom": {"before": 6.0, "kept": 0.0, "broken": 6.0, "new": {"O": 1.0}}}, {"atoms": "5 O, bonded to 1 H of the added atoms", "rise_Å": 0.15, "Bader_charge_e": [-1.55, -1.42], "change_of_Löwdin_charge_e": 0.31, "back_bonds_an_atom": {"before": 4.2, "kept": 3.2, "broken": 1.0}, "kept_back_bonds": {"to": "Mg", "length_Å": [2.068, 2.163], "ICOHP_eV": [-1.43, -1.05], "ICOBI": [0.138, 0.099]}}, {"atoms": "1 lifted O, bonded to 1 H of the added atoms", "rise_Å": 3.08, "Bader_charge_e": [-1.43, -1.29], "change_of_Löwdin_charge_e": 0.3, "back_bonds_an_atom": {"before": 3.0, "kept": 0.0, "broken": 3.0, "new": {"Mg": 1.0}}}, {"atoms": "1 lifted O, bonded to 2 H of the added atoms", "rise_Å": 3.93, "Bader_charge_e": [-1.43, -1.21], "change_of_Löwdin_charge_e": 0.57, "back_bonds_an_atom": {"before": 3.0, "kept": 0.0, "broken": 3.0}}], "broken_back_bonds_in_the_cell": 15, "held_by_hydrogen_bonds_alone": {"H₃O⁺": 1, "Cl⁻": 1}}, "levels_eV": {"about": "The edges are the highest filled and lowest empty levels on the mesh, from the vacuum over the top face. The whole slab's are often states of its untreated back, so the upper half's take only levels with a third or more of their weight above about the starting slab's middle, and can jump by 1 eV or more as a level crosses that share. They are a thin slab's, which may be surface states, and aren't the bulk's ionisation energy or electron affinity.", "edges": {"r²SCAN+rVV10": {"before": {"whole_slab": [-3.83, -0.58], "upper_half": [-3.83, -0.58]}, "after": {"whole_slab": [-7.18, -4.66], "upper_half": [-7.18, "none near the gap"]}}, "HSE06": {"before": {"whole_slab": [-4.51, -0.66], "upper_half": [-4.51, -0.66]}, "after": {"whole_slab": [-7.79, -4.85], "upper_half": [-7.79, "none near the gap"]}}}, "rise_of_the_vacuum_level_over_the_held_atoms'_potential": {"r²SCAN+rVV10": 4.11, "RPBE": 3.99, "rev-vdW-DF2": 3.95, "HSE06": 4.22}}, "other_structures": {"others_that_r²SCAN+rVV10_relaxed_to_within_0.01_to_0.2_eV_a_cell": 3, "some_with_other_sites_or_bonds (which needn't be the next lowest)": [{"r²SCAN+rVV10_energy_above_this_one_eV_a_cell": 0.09, "added_atoms": "8 H bonded to 1 O; 3 Cl bonded to 2 Mg; 2 Cl bonded to 1 Mg; 2 Cl held by hydrogen bonds alone; 1 Cl bonded to 3 Mg, with at least one of those over 0.6 Å above it. Broken bonds of the surface's own: 15. New ones: 1."}, {"r²SCAN+rVV10_energy_above_this_one_eV_a_cell": 1.71, "added_atoms": "6 Cl bonded to 1 H; 6 H bonded to 1 Cl; 2 Cl held by hydrogen bonds alone; 2 H bonded to 1 O. Broken bonds of the surface's own: 0."}]}, "structure": {"about": "Relaxed in r²SCAN+rVV10, in Cartesian Å, and without its 36 deepest atoms.", "cell": [[10.276, 0.0, 0.0], [-5.138, 8.899, 0.0], [0.0, 0.0, 28.0]], "added": ["H 1.90 6.94 13.62", "Cl 3.82 1.06 13.60", "H 1.44 8.51 13.46", "H 5.80 4.37 13.46", "Cl 3.39 5.74 13.13", "Cl -1.45 6.34 13.01", "Cl 0.95 3.19 12.90", "Cl 7.36 1.25 12.75", "Cl -4.66 8.46 12.64", "Cl 0.91 7.30 10.61", "Cl 3.49 2.87 10.57", "H 0.83 5.30 10.45", "H 5.18 1.69 10.31", "H 2.55 6.24 10.15", "H 0.92 6.00 8.17", "H 3.51 1.51 8.15"], "others": ["O 1.19 7.61 13.87", "H 0.31 7.26 13.54", "H 6.03 2.84 13.11", "O 5.40 3.60 13.02", "Mg 3.31 3.35 13.02", "Mg -2.41 8.33 12.26", "H 0.70 3.90 11.15", "H 6.55 1.35 11.02", "H 3.76 5.90 11.02", "H 8.48 2.83 10.89", "H 0.77 1.49 10.87", "H -1.66 5.92 10.87", "H 5.93 4.36 10.86", "H 8.57 0.02 10.84", "H 5.74 7.53 10.83", "H 3.47 0.76 10.41", "O -1.94 8.74 10.32", "O 0.71 4.35 10.23", "O 6.10 1.43 10.11", "O 3.48 5.91 10.08", "O 8.49 2.93 9.93", "O 0.83 1.54 9.90", "O 5.94 4.42 9.90", "O -1.72 5.94 9.90", "O 5.90 7.36 9.89", "O 3.39 8.88 9.88", "Mg -0.96 7.54 8.99", "Mg -3.51 8.86 8.98", "Mg -0.95 4.40 8.95", "Mg 6.82 5.92 8.93", "Mg 1.64 3.05 8.90", "Mg 9.39 1.47 8.90", "Mg 6.79 2.95 8.86", "Mg 4.23 7.42 8.82", "Mg 1.70 8.86 8.82", "Mg 4.28 4.44 8.79", "O 2.62 1.46 7.74", "O 0.05 5.89 7.72", "O 0.01 8.79 7.68", "O -2.56 7.42 7.68", "O 0.00 2.98 7.67", "O 2.58 4.34 7.66", "O 7.68 1.49 7.64", "O -2.55 4.47 7.64", "O 5.11 5.94 7.63", "O 0.02 0.03 7.62", "O 5.15 3.01 7.61", "O 2.58 7.46 7.60", "Mg 5.95 1.48 6.51", "Mg 3.39 5.94 6.49", "Mg 5.98 7.42 6.46", "Mg -1.68 8.84 6.46", "Mg 8.54 2.97 6.45", "Mg 0.89 4.40 6.45", "Mg -1.76 5.93 6.44", "Mg 5.99 4.46 6.44", "Mg 8.56 0.01 6.43", "Mg 0.90 7.44 6.43", "Mg 3.48 2.99 6.42", "Mg 0.81 1.47 6.42", "O 4.27 1.46 5.26", "O -0.85 4.46 5.25", "O 1.73 0.01 5.25", "O 1.70 5.91 5.25", "O -0.85 7.39 5.25", "O 1.72 2.94 5.25", "O -3.43 5.94 5.23", "O -0.86 1.49 5.23", "O 6.85 2.97 5.22", "O 4.28 7.42 5.22", "O 6.84 0.01 5.22", "O 4.27 4.45 5.21"]}, "run_times": ["r²SCAN+rVV10 relaxation of the starting surface in our DFT code, with other functionals' single points (108 atoms): 1,101 s on 16 vCPUs (Intel Xeon).", "r²SCAN+rVV10 relaxations of a gas in our DFT code, with other functionals' single points, 3 runs (2 to 3 atoms): 291 to 998 s each on 8 vCPUs (AMD EPYC, Intel Xeon).", "relaxations with the treatment undone, on the learned potential PET-MAD-S (1.6): 48 s on 16 vCPUs (Intel Xeon).", "HSE06 single points in our DFT code, from r²SCAN+rVV10's states (108 atoms): 706 s on 32 vCPUs (AMD EPYC 9755).", "basin hopping on the learned potentials PET-MAD-XS and PET-MAD-S (1.6), 2 runs (124 atoms): 3,466 to 3,980 s each on 16 vCPUs (AMD EPYC, Intel Xeon).", "random changes to structures, with no calculation, 2 runs: 9 to 14 s each on 4 vCPUs (AMD EPYC, Intel Xeon).", "relaxations with a learned potential, and not DFT, 5 runs (124 atoms): 3 to 49 s each on one shared H100.", "r²SCAN+rVV10 relaxations of a coverage's candidates in our DFT code, with other functionals' single points (124 atoms): 2,129 s on 16 vCPUs (Intel Xeon).", "r²SCAN+rVV10 relaxations of the surfaces that products leave behind, in our DFT code, with other functionals' single points (121 atoms): 1,066 s on 16 vCPUs (Intel Xeon).", "HSE06 single points in our DFT code, from r²SCAN+rVV10's states (124 atoms): 65 s on one H100."]}